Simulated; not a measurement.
{"material": "Ni(001) on SiC(110) (zinc blende structure)", "family": "metal films on ceramics with which they would react", "design": {"metal": "Ni(001)", "substrate": "SiC(110)"}, "interface": "Ni(001) on SiC(110) (zinc blende structure)", "metal_structure": "fcc", "model": "A clean film on a clean face, at 0 K. It is strained to a common cell with at least six of its atoms to a layer, and never to a smaller one or a multiple of that, even where the two lattices match, so it usually meets the face at many different sites. The work of adhesion is the work to part them, or twice the metal's surface energy if that is less. The contact angle follows from it by the Young–Dupré equation.", "method": "r²SCAN+rVV10 with PAW at 450 eV, in the DFT code. The learned potential PET-MAD searched for the face's reconstruction and the film's placing, and DFT relaxed the lowest that it found, with the ceramic's lower half held and the film's outer layers rigid. There is no dipole correction. Each material's crystal and surface energy, and an insulator's band edges, were calculated once beforehand, and aren't among this design's timed runs.", "check_against_measurements": {"summary": "This method failed its check. On 45 pairs that would react, changes in the work of adhesion were 1.3 J/m² from those of liquid drops, mostly read at second hand, where 0.45 was allowed and predicting none gives 0.94. Under half of the large changes had the right sign. The drops' works were divided by 0.78, for temperature. A real drop lies on the products of its reaction, while this film lies on the unreacted crystal. The angle was not scored, and the height and any barrier are unchecked.", "properties": {}}, "warnings": ["A barrier below about 1 eV may be no barrier at all, since r²SCAN's Fermi level stops near its own conduction edge, which lies up to 0.8 eV below HSE06's.", "The pair was screened for reactions by a potential with no spin, which can miss this metal's."], "work_of_adhesion_J_per_m2": 3.91, "work_to_part_J_per_m2": 3.91, "work_to_part_before_sides_relax_J_per_m2": 4.77, "work_to_part_by_PET_MAD_J_per_m2": 3.7, "given_back_as_sides_relax_J_per_m2": {"film": 0.2, "ceramic": 0.66}, "contact_angle_degrees": 70, "metal_surface_energy_J_per_m2": 2.91, "ceramic_surface_energy_mean_of_both_faces_J_per_m2": 3.4, "first_layer_above_highest_ceramic_atom_angstrom": 1.72, "first_layer_to_nearest_ceramic_atom": {"Ni–C": {"least_angstrom": 1.96, "mean_angstrom": 2.3, "film_atoms": 9, "film_atoms_near_the_least": 7, "near_means_within_angstrom": 0.35}, "Ni–Si": {"least_angstrom": 2.19, "mean_angstrom": 2.4, "film_atoms": 9, "film_atoms_near_the_least": 6, "near_means_within_angstrom": 0.35}}, "in_the_top_angstrom_of_a_cell_of_the_bare_face": "1 C and 1 Si", "area_angstrom2": 53.6, "film_principal_strains": [0.025, -0.0336], "angle_as_laid_between_film_shortest_in_plane_bond_and_face_shortest_repeat_degrees": 11.4, "k_mesh": [5, 3, 1], "electron_barrier_with_HSE06_edges_eV": 0.67, "ceramic_HSE06_gap_on_its_mesh_eV": 2.22, "barrier_range_over_the_middle_atoms_eV": 0.22, "barrier_definition": "The bulk's HSE06 conduction edge, lined up on the electrostatic potential at the slab's middle atoms, less the slab's r²SCAN+rVV10 Fermi level. The range is the span of those atoms' line-ups. That span is between single sites of a thin, relaxed slab, and isn't the mean's error. In 173 test designs the innermost atoms alone moved the mean by at most about 0.25 eV.", "bulk_HSE06_and_r2SCAN_edges_seconds_on_16_CPUs": 9, "structure_relaxed_by_PET_MAD": {"cell_angstrom": [[3.077, 4.352, 0.0], [-9.231, 4.352, 0.0], [0.0, 0.0, 25.659]], "elements": ["C", "C", "C", "C", "Si", "Si", "Si", "Si", "C", "C", "C", "C", "Si", "Si", "Si", "Si", "C", "C", "C", "C", "Si", "Si", "Si", "Si", "C", "C", "C", "C", "Si", "Si", "Si", "Si", "C", "C", "C", "C", "Si", "Si", "Si", "Si", "C", "C", "C", "C", "Si", "Si", "Si", "Si", "Ni", "Ni", "Ni", "Ni", "Ni", "Ni", "Ni", "Ni", "Ni", "Ni", "Ni", "Ni", "Ni", "Ni", "Ni", "Ni", "Ni", "Ni", "Ni", "Ni", "Ni", "Ni", "Ni", "Ni", "Ni", "Ni", "Ni", "Ni", "Ni", "Ni", "Ni", "Ni", "Ni", "Ni", "Ni", "Ni"], "positions_angstrom": [[-4.609, 7.654, 5.5], [-4.609, 3.303, 5.5], [1.545, 3.303, 5.5], [-1.532, 3.303, 5.5], [-6.147, 4.153, 5.724], [-3.07, 4.153, 5.724], [-6.147, 8.504, 5.724], [0.007, 4.153, 5.724], [-6.15, 5.474, 7.006], [-3.073, 5.474, 7.006], [0.004, 1.123, 7.006], [0.004, 5.474, 7.006], [-4.612, 6.537, 6.974], [-4.612, 2.186, 6.974], [1.542, 2.186, 6.974], [-1.535, 2.186, 6.974], [-4.616, 7.615, 8.569], [-4.616, 3.264, 8.569], [1.538, 3.264, 8.569], [-1.539, 3.264, 8.569], [-6.154, 4.352, 8.569], [-3.077, 4.352, 8.569], [0.0, 0.0, 8.569], [-0.0, 4.352, 8.569], [-6.157, 5.433, 10.113], [-3.078, 5.446, 10.108], [0.006, 1.092, 10.117], [-0.004, 5.438, 10.104], [-4.622, 6.525, 10.104], [-4.614, 2.177, 10.091], [1.544, 2.174, 10.094], [-1.54, 2.166, 10.094], [-4.627, 7.609, 11.65], [-4.609, 3.286, 11.623], [1.55, 3.299, 11.602], [-1.551, 3.267, 11.621], [-6.17, 4.334, 11.675], [-3.07, 4.358, 11.658], [0.008, 0.013, 11.692], [-0.003, 4.334, 11.649], [-6.199, 5.407, 13.212], [-3.078, 5.438, 13.2], [0.04, 1.122, 13.217], [-0.024, 5.37, 13.172], [-4.636, 6.474, 13.148], [-1.517, 6.476, 13.062], [-7.689, 6.605, 13.131], [-1.562, 2.188, 13.151], [-6.931, 10.06, 15.028], [-7.384, 7.685, 15.052], [-4.623, 9.46, 14.794], [-9.363, 10.641, 14.896], [-9.698, 8.233, 14.682], [-11.943, 11.057, 14.891], [-9.075, 12.986, 14.776], [-14.286, 11.535, 15.153], [-11.482, 13.438, 14.877], [-5.674, 11.105, 16.704], [-5.985, 8.676, 16.741], [-6.407, 6.177, 16.71], [-8.034, 11.6, 16.634], [-8.426, 9.16, 16.691], [-10.441, 12.018, 16.622], [-10.799, 9.615, 16.632], [-12.812, 12.498, 16.698], [-13.195, 10.048, 16.699], [-7.037, 10.1, 18.426], [-7.379, 7.682, 18.426], [-4.644, 9.616, 18.426], [-9.43, 10.583, 18.426], [-9.772, 8.166, 18.426], [-11.823, 11.066, 18.426], [-9.088, 13.001, 18.426], [-14.217, 11.55, 18.426], [-11.482, 13.484, 18.426], [-5.669, 11.067, 20.159], [-6.011, 8.649, 20.159], [-6.353, 6.231, 20.159], [-8.062, 11.55, 20.159], [-8.404, 9.132, 20.159], [-10.456, 12.034, 20.159], [-10.798, 9.616, 20.159], [-12.849, 12.517, 20.159], [-13.191, 10.1, 20.159]]}, "structure_relaxed_by_DFT": {"cell_angstrom": [[3.077, 4.352, 0.0], [-9.231, 4.352, 0.0], [0.0, 0.0, 25.659]], "elements": ["C", "C", "C", "C", "Si", "Si", "Si", "Si", "C", "C", "C", "C", "Si", "Si", "Si", "Si", "C", "C", "C", "C", "Si", "Si", "Si", "Si", "C", "C", "C", "C", "Si", "Si", "Si", "Si", "C", "C", "C", "C", "Si", "Si", "Si", "Si", "C", "C", "C", "C", "Si", "Si", "Si", "Si", "Ni", "Ni", "Ni", "Ni", "Ni", "Ni", "Ni", "Ni", "Ni", "Ni", "Ni", "Ni", "Ni", "Ni", "Ni", "Ni", "Ni", "Ni", "Ni", "Ni", "Ni", "Ni", "Ni", "Ni", "Ni", "Ni", "Ni", "Ni", "Ni", "Ni", "Ni", "Ni", "Ni", "Ni", "Ni", "Ni"], "positions_angstrom": [[-4.609, 7.654, 5.5], [-4.609, 3.303, 5.5], [1.545, 3.303, 5.5], [-1.532, 3.303, 5.5], [-6.147, 4.153, 5.724], [-3.07, 4.153, 5.724], [-6.147, 8.504, 5.724], [0.007, 4.153, 5.724], [-6.15, 5.474, 7.006], [-3.073, 5.474, 7.006], [0.004, 1.123, 7.006], [0.004, 5.474, 7.006], [-4.612, 6.537, 6.974], [-4.612, 2.186, 6.974], [1.542, 2.186, 6.974], [-1.535, 2.186, 6.974], [-4.616, 7.615, 8.569], [-4.616, 3.264, 8.569], [1.538, 3.264, 8.569], [-1.539, 3.264, 8.569], [-6.154, 4.352, 8.569], [-3.077, 4.352, 8.569], [0.0, 0.0, 8.569], [0.0, 4.352, 8.569], [-6.157, 5.438, 10.11], [-3.078, 5.455, 10.107], [0.004, 1.099, 10.112], [-0.005, 5.446, 10.103], [-4.624, 6.531, 10.102], [-4.614, 2.185, 10.09], [1.543, 2.18, 10.094], [-1.541, 2.175, 10.093], [-4.626, 7.617, 11.646], [-4.609, 3.289, 11.626], [1.546, 3.305, 11.604], [-1.557, 3.28, 11.619], [-6.17, 4.337, 11.669], [-3.076, 4.37, 11.66], [0.004, 0.018, 11.684], [-0.005, 4.343, 11.647], [-6.198, 5.426, 13.177], [-3.086, 5.449, 13.204], [0.026, 1.144, 13.178], [-0.021, 5.375, 13.172], [-4.647, 6.473, 13.132], [-1.519, 6.464, 13.052], [-7.693, 6.593, 13.118], [-1.558, 2.18, 13.125], [-6.966, 10.065, 15.033], [-7.356, 7.703, 15.051], [-4.638, 9.491, 14.842], [-9.366, 10.636, 14.908], [-9.689, 8.22, 14.72], [-11.948, 11.063, 14.9], [-9.088, 12.969, 14.803], [-14.269, 11.548, 15.16], [-11.484, 13.44, 14.885], [-5.67, 11.102, 16.7], [-5.987, 8.672, 16.749], [-6.402, 6.182, 16.71], [-8.037, 11.589, 16.656], [-8.42, 9.147, 16.706], [-10.449, 12.017, 16.647], [-10.8, 9.61, 16.64], [-12.813, 12.497, 16.711], [-13.199, 10.047, 16.702], [-7.034, 10.095, 18.449], [-7.376, 7.677, 18.449], [-4.641, 9.611, 18.449], [-9.427, 10.578, 18.449], [-9.769, 8.161, 18.449], [-11.82, 11.062, 18.449], [-9.085, 12.996, 18.449], [-14.214, 11.545, 18.449], [-11.479, 13.479, 18.449], [-5.666, 11.062, 20.182], [-6.008, 8.644, 20.182], [-6.35, 6.227, 20.182], [-8.06, 11.545, 20.182], [-8.402, 9.128, 20.182], [-10.453, 12.029, 20.182], [-10.795, 9.611, 20.182], [-12.846, 12.512, 20.182], [-13.188, 10.095, 20.182]]}, "notes_on_the_results": {"warnings": ["By PET-MAD's energies of known phases, these two would react, by 0.31 eV an atom. This is their contact before any new phase has grown."]}, "run_times": ["search of a film's placings with PET-MAD (84 atoms): 51 s on 16 vCPUs (AMD EPYC).", "r²SCAN+rVV10 relaxation of a slab, 5 runs (36 to 84 atoms): 34 to 430 s each on 16 vCPUs (AMD EPYC).", "r²SCAN+rVV10 levels of a slab (84 atoms): 129 s on 16 vCPUs (AMD EPYC)."]}